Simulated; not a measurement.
{"property": "segregation of a dopant, solute or vacancy to a planar fault", "host": "Cu", "host_structure": "fcc", "fault": "intrinsic stacking fault on (1 1 1)", "guest": "Au on a site of Cu", "series": ["Guests on sites of Cu at the intrinsic stacking fault on (1 1 1) in fcc Cu"], "definition": "A segregation energy is that of the cell with the guest at a site, less that with it at the reference, 11.4 Å from the fault's middle. A negative one means that the fault binds the guest.", "method": "r²SCAN, with plane waves and PAW, in a fixed periodic cell of 132 sites, in which the faults lie 23 Å apart and the guest 8.8 Å from its images. The learned potential PET-MAD, which knows no charge, relaxed 15 starts, with the guest or its neighbours pushed off each site. r²SCAN relaxed every atom, from each ideal site, keeping each start's symmetry. The plane waves faded out smoothly about a cutoff of 450 eV, with Gaussian smearing of 0.2 eV, and energies are taken to zero width. It was relaxed on 4×4×1 k-points, and its energy is on 7×7×2. The DFT code's search for lower electronic states ran on each final structure, on the coarser mesh, and included magnetic ones. PBEsol and RPBE repeated the main sites as single points on r²SCAN's structures, at 360 and 360 eV. The structures were scaled by 0.997 for PBEsol and 1.027 for RPBE, which brings the pure host to that functional's own volume. There is no spin–orbit coupling, and no vibration or temperature. Neighbours are listed out to 3.08 Å, or to 1.22 times the nearest one's distance if that is more.", "known_errors": "No segregation energy has been checked directly. The changes that they imply in an intrinsic fault's energy missed their check against four measured alloys of Cu and Ag, with 5 to 10% of solute: all fell, as measured, but the median error was 75% (8 mJ/m²), and the three of Cu fell too far. Wider or longer cells, or denser k-meshes, moved the energies of ten substitutional solutes in nonmagnetic elemental metals by 0.005 eV (5%) on average, and at most by 0.02. Larger cells weren't tried in compounds. A search with three times the starts and no symmetry changed one of 13 cases drawn at random, none of them an interstitial, by over 0.01 eV. That was Ni in TiN, by 0.06, which can leave its site in several directions. A metal's expansion is an estimate, corrected by the finer mesh's stress and a guessed stiffness, and can differ by 0.05 Å from its relaxed structure's.", "segregation_energy_on_the_site_nearest_the_fault's_middle_eV": {"r2SCAN": -0.012, "PBEsol": -0.013, "RPBE": -0.009}, "agreement": "A method is within 0.01 of zero, so the sign is unsure. They span 0.004, or 35% of their mean size.", "sites": [{"height_ang": -1.04, "segregation_energy_eV": {"r2SCAN": -0.012, "PBEsol": -0.013, "RPBE": -0.009}, "r2SCAN": {"without_the_guest": {"stacking": "hexagonal", "neighbours_ang": "9 Cu at 2.529, 3 Cu at 2.535", "bader_charge_e": 0.0}, "neighbours_ang": "6 Cu at 2.588, 3 Cu at 2.601, 3 Cu at 2.608", "move_off_the_site_ang": 0.01, "bader_charge_e": -0.58, "segregation_on_the_coarser_mesh_eV": -0.013}}, {"height_ang": -3.1, "segregation_energy_eV": {"r2SCAN": -0.004, "PBEsol": -0.004, "RPBE": -0.004}, "r2SCAN": {"without_the_guest": {"stacking": "cubic", "neighbours_ang": "12 Cu at 2.528", "bader_charge_e": 0.0}, "neighbours_ang": "6 Cu at 2.588, 3 Cu at 2.597, 3 Cu at 2.603", "move_off_the_site_ang": 0.01, "bader_charge_e": -0.58, "segregation_on_the_coarser_mesh_eV": -0.002}}, {"height_ang": -5.17, "segregation_energy_eV": {"r2SCAN": -0.001}, "r2SCAN": {"without_the_guest": {"stacking": "cubic", "neighbours_ang": "12 Cu at 2.528", "bader_charge_e": 0.0}, "neighbours_ang": "6 Cu at 2.588, 6 Cu at 2.599", "move_off_the_site_ang": 0.0, "bader_charge_e": -0.58, "segregation_on_the_coarser_mesh_eV": 0.0}}, {"height_ang": -9.3, "segregation_energy_eV": {"r2SCAN": 0.0}, "r2SCAN": {"without_the_guest": {"stacking": "cubic", "neighbours_ang": "12 Cu at 2.528", "bader_charge_e": 0.0}, "neighbours_ang": "6 Cu at 2.588, 6 Cu at 2.600", "move_off_the_site_ang": 0.0, "bader_charge_e": -0.58, "segregation_on_the_coarser_mesh_eV": 0.0}}, {"height_ang": 11.36, "role": "the reference", "stands_at_eV": 0.0, "r2SCAN": {"without_the_guest": {"stacking": "cubic", "neighbours_ang": "12 Cu at 2.528", "bader_charge_e": 0.0}, "neighbours_ang": "6 Cu at 2.588, 6 Cu at 2.601", "move_off_the_site_ang": 0.0, "bader_charge_e": -0.58}}], "change_in_the_fault's_energy_for_each_percent_of_those_sites_mJ_per_m2": {"about": "It's an estimate for dilute guests spread at random, with no segregation. One part sums the energies on the 6 atomic planes of Cu nearest the fault, and is uncertain by about 0.9, from the reference alone. The other is from the fault's own stress, as each per cent changes the lattice by +0.206%, taken as alike along all axes.", "r2SCAN": -0.3, "its_parts": {"from_the_sites": -1.0, "from_the_lattice": 0.7}}, "relaxation_volume_at_the_reference_from_the_cell's_pressure_r2SCAN_ang3": 7.1, "clean_fault_r2SCAN": {"energy_mJ_per_m2": 50.4, "expansion_along_the_normal_ang": 0.01, "volume_for_each_site_ang3": 11.43}, "perfect_crystal_r2SCAN": {"space_group": "Fm-3m (225)", "unstrained_cell_to_which_the_indices_refer": {"a_ang": 3.576, "b_ang": 3.576, "c_ang": 3.576, "alpha": 90.0, "beta": 90.0, "gamma": 90.0}, "bulk_modulus_at_fixed_shape_and_sites_GPa": 162}, "structures_r2SCAN": {"about": "The atoms are those nearest the guest, in Å from it, with z along the fault's normal.", "cell_ang": [[7.585, -4.379, 0.0], [0.0, 8.759, 0.0], [0.0, 0.0, 22.719]], "at_a_height_of_-1.04_ang": ["Au 0.000 0.000 0.000", "Cu 1.298 2.239 0.006", "Cu 2.588 0.005 0.006", "Cu -1.290 -2.244 0.006", "Cu 1.290 -2.244 0.006", "Cu -2.588 0.005 0.006", "Cu -1.298 2.239 0.006", "Cu 1.296 0.748 -2.127", "Cu 0.000 -1.497 -2.127", "Cu -1.296 0.748 -2.127", "Cu 1.292 0.746 2.140", "Cu 0.000 -1.492 2.140", "Cu -1.292 0.746 2.140", "Cu -2.525 -1.458 -2.072", "Cu 2.525 -1.458 -2.072", "Cu 0.000 2.916 -2.072", "Cu -2.528 -1.459 2.091", "Cu 2.528 -1.459 2.091", "Cu 0.000 2.919 2.091", "Cu 0.000 0.000 4.173", "Cu -3.788 -2.187 0.007", "Cu 0.000 4.373 0.007", "Cu 3.788 -2.187 0.007", "Cu 1.263 -3.662 -2.074", "Cu -2.540 2.925 -2.074", "Cu 1.265 -3.659 2.094", "Cu -2.537 2.925 2.094", "Cu -1.266 -0.731 -4.154", "Cu 0.000 1.462 -4.154", "Cu 1.266 -0.731 -4.154"], "at_the_reference": ["Au 0.000 0.000 0.000", "Cu 1.294 2.241 0.000", "Cu 2.588 0.000 0.000", "Cu -1.294 -2.241 0.000", "Cu 1.294 -2.241 0.000", "Cu -2.588 0.000 0.000", "Cu -1.294 2.241 0.000", "Cu 1.296 0.748 -2.127", "Cu -1.296 -0.748 2.127", "Cu 1.296 -0.748 2.127", "Cu 0.000 -1.497 -2.127", "Cu 0.000 1.497 2.127", "Cu -1.296 0.748 -2.127", "Cu 2.527 1.459 2.076", "Cu -2.527 -1.459 -2.076", "Cu 0.000 -2.918 2.076", "Cu 2.527 -1.459 -2.076", "Cu -2.527 1.459 2.076", "Cu 0.000 2.918 -2.076", "Cu 3.793 2.190 0.000", "Cu 0.000 4.379 0.000", "Cu 3.793 -2.190 0.000", "Cu 2.539 -2.925 2.078", "Cu 1.264 -3.661 -2.078", "Cu -1.264 3.661 2.078", "Cu -2.539 2.925 -2.078", "Cu 1.266 0.731 4.156", "Cu -1.266 -0.731 -4.156", "Cu 0.000 -1.462 4.156", "Cu 1.266 -0.731 -4.156"]}, "run_times": ["r²SCAN relaxation of the perfect crystal, in the DFT code (1 atoms): 12 s on 8 vCPUs (AMD EPYC).", "r²SCAN relaxation of a fault, with single points of it and of the perfect crystal, in the DFT code (11 atoms): 221 s on 16 vCPUs (AMD EPYC).", "a search of a guest's sites and forms on the learned potential PET-MAD (132 atoms): 51 s on 16 vCPUs (AMD EPYC).", "r²SCAN runs of the wide cell without a guest, in the DFT code, 2 runs (132 atoms): 53 to 160 s each on 16 vCPUs (AMD EPYC).", "r²SCAN relaxation and single point of a guest at one site, in the DFT code, 5 runs (132 atoms): 886 to 1,400 s each on 16 vCPUs (AMD EPYC).", "PBEsol search for the perfect crystal's volume, in the DFT code (1 atoms): 4 s on 8 vCPUs (AMD EPYC).", "PBEsol single points on r²SCAN's structures, in the DFT code, 3 runs (132 atoms): 234 to 647 s each on 16 vCPUs (AMD EPYC).", "RPBE search for the perfect crystal's volume, in the DFT code (1 atoms): 6 s on 8 vCPUs (AMD EPYC).", "RPBE single points on r²SCAN's structures, in the DFT code, 3 runs (132 atoms): 187 to 454 s each on 16 vCPUs (AMD EPYC)."]}